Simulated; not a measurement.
{"formula": "Lu2O3", "space_group": "Ia-3", "property": "relaxed structure and ground state", "method": {"name": "r²SCAN0", "program": "dft", "in_general": "The crystal is relaxed with density functional theory in a plane-wave PAW code, using r²SCAN0, a hybrid of r²SCAN with a quarter of exact exchange, with spin. DFT starts from a learned potential's guess (PET-MAD or PET-OMat) where that lies near the starting structure, and from the starting structure too where the guess goes far. A few collinear magnetic orders are tried wherever a moment survives, and the relaxation keeps the starting symmetry unless such an order lowers it. All this is at 0 K, for perfectly ordered crystals, without zero-point energy, spin–orbit coupling, a Hubbard U or long-range dispersion forces. Here r²SCAN relaxes each crystal first and searches its magnetic orders. r²SCAN0 then relaxes it again on a coarser k-mesh, and its energy is corrected to the usual mesh by the change that r²SCAN shows between the two. In HSE06, where we tested it, that leaves an error of about 2 meV per atom in an insulator, and up to 20 in a metal. Where both functionals give a crystal no moments and a gap of over 0.15 eV, and r²SCAN shows that the coarser mesh displaces its structure, that is corrected in the same way."}, "values": {"volume_Å3_per_atom": 13.86, "density_g_per_cm3": 9.54, "formation_energy_eV_per_atom": -3.911, "band_gap_eV": 6.41, "least_direct_gap_eV": 6.41, "magnetic_order": "none"}, "structure": {"cell": {"a": 10.349}, "sites": [["Lu", "8a", 0, 0, 0], ["Lu", "24d", 0.2833, 0, 0.25], ["O", "48e", 0.0975, 0.1414, 0.6301]], "relaxed_in": "r²SCAN0", "starting_structure": "a published one from the Crystallography Open Database, whose coordinates are uncertain", "before_relaxation": {"space_group": "Ia-3", "cell": {"a": 10.396}, "sites": [["Lu", "8a", 0, 0, 0], ["Lu", "24d", 0.28, 0, 0.25], ["O", "48e", 0.105, 0.135, 0.63]]}}, "measured": ["Measured at an unlisted temperature: a = 10.396 Å (Bommer, Zeitschrift für anorganische und allgemeine Chemie 241, 273, 1939; COD 1537844). Cells that old were often given in kX units, and so may be 0.2% too short. The relaxed volume is 1.4% smaller. Only the cell is compared, since that entry's coordinates are uncertain."], "notes_on_the_results": {"notes": ["Relaxed Lu₂O₃: space group Ia-3, 40 atoms in the primitive cell, 13.86 Å³ per atom, 9.54 g/cm³", "Neighbours: Lu1 has 6 O at 2.23 Å [LuO₆ octahedron, angles 80 to 100°]. Lu2 has 6 O (2 at 2.19, 2 at 2.22 and 2 at 2.28 Å). O has 4 Lu at 2.19 to 2.28 Å. The shortest Lu–Lu distance is 3.42 Å.", "Formation energy: −3.911 eV per atom, from hcp Lu (space group P6_3/mmc, ferromagnetic in the lowest state that our search found in r²SCAN0, unlike the real metal) and O₂ molecules.", "Magnetism: no moments.", "r²SCAN had relaxed the crystal to 13.89 Å³ per atom.", "Band gap (r²SCAN0): 6.41 eV, direct, at Γ. On this structure r²SCAN's gap is 4.09 eV, and direct."]}, "run_times": {"this_calculation": ["The learned potential PET-MAD, first guess at the structure, which DFT may not use (40 atoms): 10 s on 4 vCPUs (Intel Xeon).", "r²SCAN single point, 2 runs (40 atoms): 13 s (2×2×2 k-mesh) and 38 s (3×3×3 k-mesh, spin-polarised) on 4 vCPUs (AMD EPYC).", "r²SCAN single point, 2 runs (40 atoms, 5×5×5 k-mesh): 9 to 10 s each on 16 vCPUs (AMD EPYC).", "r²SCAN relaxation (40 atoms, 3×3×3 k-mesh, 5 steps): 8 s on 16 vCPUs (AMD EPYC).", "r²SCAN0 relaxation (40 atoms, 2×2×2 k-mesh, 4 steps): 2.2 min on 16 vCPUs (AMD EPYC).", "r²SCAN single point with band energies (40 atoms, 3×3×3 k-mesh, bands at 25 k-points): 14 s on 16 vCPUs (AMD EPYC).", "r²SCAN single point with band energies (40 atoms, 3×3×3 k-mesh, bands at 2 k-points): 17 s on 4 vCPUs (AMD EPYC).", "r²SCAN0 single point (40 atoms, 3×3×3 k-mesh): 90 s on 16 vCPUs (AMD EPYC).", "Together these used 75 vCPU-minutes."]}}